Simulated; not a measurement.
{"subject": "Segregation of W to the coincidence interface of Ir(111) with TiN(001)", "series": ["Guests at the coincidence interface of Ir(111) with TiN(001), in which the guest changes", "W at the interfaces of Ir (fcc), in which the other material or the faces that meet changes"], "method": "Plane-wave PAW r²SCAN, at a cutoff of 570 eV, with no spin–orbit coupling, zero-point energy or entropy. The periodic cell has 184 sites and one guest for every 1.02 nm² of the interface, 9.8 Å from its images. Its size is fixed, and its second interface, whose atoms are held, is 13.5 Å away across the Ir. The learned potential PET-MAD proposed forms at the interface from 47 starts. r²SCAN relaxed 8 of those forms, mostly the likeliest to be lowest. The perfect crystal, in a cell of 108 sites, was searched likewise. The starts had the guest both on sites and in holes, and an atom that it replaces goes to the perfect crystal. A guest beside a vacancy wasn't tried, and a large one may lie lower there. Nor was it tried on the sites of the TiN or inside that, where it may lie lower. Relaxations ran to 0.015 eV/Å, looser than the program's default, on 4 k-points with a Gaussian smearing of 0.25 eV. Each energy is a single point on 25 k-points, at a smearing of 0.15 eV, with a search for lower electronic states, extrapolated to no smearing. In those the program solves a few k-points and interpolates to the rest, which isn't its default, and the search's trials take a coarser mesh. The other cells' meshes are about as dense. The other methods are such single points on r²SCAN's lowest structures, scaled to their own volume of Ir: PBEsol (480 eV, lengths × 0.9959) and RPBE (480 eV, lengths × 1.011). Neighbours are an element's atoms up to 1.25 times as far as its nearest. A segregation energy is a form's energy less that of the guest's lowest form in the perfect crystal, so a negative one means that the interface binds it. Whether the guest would dissolve or precipitate isn't tested.", "known_errors": "In our tests on 6 cases at interfaces, twice the area moved the lowest segregation energy by 0.04 eV on average (8% of the mean size, and at most 0.11 eV), and the change in the work of separation by 0.07 eV on average (8% of the mean size, and at most 0.18 eV). Harder searches on other potentials found a form over 0.05 eV lower, in the bulk or at the interface, in none of 20 random cases, and on the faces in 4 of 20. None of those tests had a compound wire or SiO2. ", "lab_check": "Too few measurements could be compared to pass or fail our segregation energies at interfaces. Against the only one, a loosely measured enthalpy at Al's interface with Al₂O₃, r²SCAN bound the guest too weakly, by 57% of the measured size.", "clean_interface": {"method": "r²SCAN", "surface_cells_of_wire_and_partner": [16, 11], "angle_between_their_shortest_lattice_vectors_deg": 4.3, "wire_strain_percent": 0, "partner_principal_strains_percent": [3.6, 0.3], "wire_thickness_A": 13.5, "partner_thickness_A": 8.8, "wire_atoms_in_a_full_layer": 16, "wire_atoms_added_at_the_interface": 0, "wires_outer_layers": [{"atoms": 16, "spacing_from_the_partners_first_layer_A": 2.41}], "pairs_across_the_interface": {"Ir-N": {"shortest_A": 2.13, "within_2.54_A": {"pairs_per_nm2": 3.9, "mean_A": 2.17}}, "Ir-Ti": {"shortest_A": 2.52, "within_3.61_A": {"pairs_per_nm2": 42.0, "mean_A": 2.97}}}, "work_of_separation_J_m2": 2.15, "work_of_parting_one_layer_within_the_wire_J_m2": 4.03, "found_by": "learned potentials' searches over translations and the number of the wire's atoms, with the lowest forms relaxed in r²SCAN. The orientation and termination were chosen, and the interface was kept sharp."}, "in_the_perfect_crystal": [{"form": "in place of Ir", "r²SCAN": {"site_without_the_guest": {"neighbours": "12 Ir at a mean 2.72 Å", "Voronoi_volume_A3": 14.2}, "guest_to_neighbours_A": {"Ir": [2.7, 2.7, 2.7, 2.7, 2.7, 2.7, 2.7, 2.7, 2.7, 2.7, 2.7, 2.7]}, "guest_Voronoi_volume_A3": 14.0, "largest_move_of_the_host_A": 0.03, "guest_Bader_charge_e": 1.37, "guest_Hirshfeld_moment_muB": 0.0}, "PBEsol": {"guest_Hirshfeld_moment_muB": 0.0}, "RPBE": {"guest_Hirshfeld_moment_muB": 0.0}}], "at_the_interface": [{"form": "in place of Ir, 3.4 Å from the plane", "such_places_per_nm2": 0.98, "r²SCAN": {"site_without_the_guest": {"neighbours": "12 Ir at a mean 2.75 Å", "Voronoi_volume_A3": 14.7}, "guest_to_neighbours_A": {"Ir": [2.63, 2.66, 2.7, 2.7, 2.7, 2.71, 2.72, 2.76, 2.78, 2.78, 2.8, 2.83]}, "guest_Voronoi_volume_A3": 14.4, "largest_move_of_the_host_A": 0.09, "guest_Bader_charge_e": 1.38, "guest_Hirshfeld_moment_muB": 0.0, "segregation_energy_eV": -0.14}, "PBEsol": {"guest_Hirshfeld_moment_muB": 0.0}, "RPBE": {"guest_Hirshfeld_moment_muB": 0.0}}, {"form": "in place of Ir, 3.4 Å from the plane", "such_places_per_nm2": 0.98, "r²SCAN": {"site_without_the_guest": {"neighbours": "12 Ir at a mean 2.73 Å", "Voronoi_volume_A3": 14.3}, "guest_to_neighbours_A": {"Ir": [2.65, 2.66, 2.69, 2.7, 2.7, 2.71, 2.72, 2.72, 2.73, 2.76, 2.76, 2.79]}, "guest_Voronoi_volume_A3": 14.1, "largest_move_of_the_host_A": 0.06, "guest_Bader_charge_e": 1.38, "guest_Hirshfeld_moment_muB": 0.0, "segregation_energy_eV": -0.07}}, {"form": "in place of Ir, 3.4 Å from the plane", "such_places_per_nm2": 0.98, "r²SCAN": {"site_without_the_guest": {"neighbours": "12 Ir at a mean 2.74 Å", "Voronoi_volume_A3": 14.4}, "guest_to_neighbours_A": {"Ir": [2.64, 2.65, 2.66, 2.67, 2.71, 2.71, 2.72, 2.74, 2.74, 2.75, 2.81, 2.83]}, "guest_Voronoi_volume_A3": 14.2, "largest_move_of_the_host_A": 0.1, "guest_Bader_charge_e": 1.38, "guest_Hirshfeld_moment_muB": 0.0, "segregation_energy_eV": -0.07}}, {"form": "in place of Ir, 3.3 Å from the plane", "such_places_per_nm2": 0.98, "r²SCAN": {"site_without_the_guest": {"neighbours": "12 Ir at a mean 2.75 Å", "Voronoi_volume_A3": 14.8}, "guest_to_neighbours_A": {"Ir": [2.64, 2.68, 2.68, 2.69, 2.7, 2.71, 2.73, 2.75, 2.79, 2.79, 2.81, 2.82]}, "guest_Voronoi_volume_A3": 14.4, "largest_move_of_the_host_A": 0.1, "guest_Bader_charge_e": 1.37, "guest_Hirshfeld_moment_muB": 0.0, "segregation_energy_eV": -0.07}}, {"form": "in place of Ir, 0.9 Å from the plane", "such_places_per_nm2": 0.98, "r²SCAN": {"site_without_the_guest": {"neighbours": "1 N at a mean 2.13 Å, 9 Ir at a mean 2.82 Å and 4 Ti at a mean 3.00 Å", "Voronoi_volume_A3": 14.7}, "guest_to_neighbours_A": {"N": [2.16], "Ir": [2.71, 2.72, 2.72, 2.72, 2.73, 2.76, 2.78, 2.8, 2.84]}, "guest_Voronoi_volume_A3": 14.2, "largest_move_of_the_host_A": 0.12, "guest_Bader_charge_e": 1.35, "guest_Hirshfeld_moment_muB": 0.0, "segregation_energy_eV": 0.0}}, {"form": "in place of Ir, 0.9 Å from the plane", "such_places_per_nm2": 0.98, "r²SCAN": {"site_without_the_guest": {"neighbours": "1 N at a mean 2.13 Å, 9 Ir at a mean 2.82 Å and 4 Ti at a mean 3.00 Å", "Voronoi_volume_A3": 14.7}, "guest_to_neighbours_A": {"N": [2.16], "Ir": [2.71, 2.71, 2.73, 2.73, 2.75, 2.77, 2.78, 2.79, 2.81]}, "guest_Voronoi_volume_A3": 14.3, "largest_move_of_the_host_A": 0.12, "guest_Bader_charge_e": 1.35, "guest_Hirshfeld_moment_muB": 0.0, "segregation_energy_eV": 0.02}}, {"form": "in place of Ir, 3.5 Å from the plane (the tightest site)", "such_places_per_nm2": 0.98, "r²SCAN": {"site_without_the_guest": {"neighbours": "12 Ir at a mean 2.71 Å", "Voronoi_volume_A3": 14.1}, "guest_to_neighbours_A": {"Ir": [2.66, 2.66, 2.68, 2.69, 2.7, 2.7, 2.71, 2.72, 2.72, 2.73, 2.73, 2.74]}, "guest_Voronoi_volume_A3": 14.0, "largest_move_of_the_host_A": 0.06, "guest_Bader_charge_e": 1.38, "guest_Hirshfeld_moment_muB": 0.0, "segregation_energy_eV": 0.02}}, {"form": "in place of Ir, 3.3 Å from the plane (the roomiest site)", "such_places_per_nm2": 0.98, "r²SCAN": {"site_without_the_guest": {"neighbours": "12 Ir at a mean 2.76 Å", "Voronoi_volume_A3": 14.8}, "guest_to_neighbours_A": {"Ir": [2.64, 2.67, 2.67, 2.7, 2.71, 2.72, 2.74, 2.78, 2.78, 2.79, 2.8, 2.82]}, "guest_Voronoi_volume_A3": 14.4, "largest_move_of_the_host_A": 0.1, "guest_Bader_charge_e": 1.36, "guest_Hirshfeld_moment_muB": 0.0, "segregation_energy_eV": 0.02}}], "lowest_form": {"segregation_energy_eV": {"r²SCAN": -0.14, "PBEsol": -0.16, "RPBE": -0.14}, "agreement": "The methods agree on the sign. In r²SCAN, PBEsol and RPBE the interface binds the guest. They span 0.02 eV, or 12% of the largest."}, "cohesion": {"method": "The cell is parted between its two materials by 13 Å of vacuum, with a dipole correction, and relaxed. The change in the work of separation is the guest's energy on the faces less that in its lowest form at the interface (Rice and Wang's measure), so a positive one strengthens it and a negative one embrittles it. This is ideal brittle parting, with no plasticity, and it matters only as far as the guest gathers there. r²SCAN relaxed 2 of the potential's forms on the faces. The two materials stay joined at the cell's second interface.", "lab_check": "This sort missed its lab check, of the sign of a guest's effect on adhesion. With the guest in the lowest form that counted on either face, r²SCAN (in some cases r²SCAN+rVV10) had the right sign in 12 of 13 cases where it lowers a measured adhesion, and in 6 of 11 where it raises one (3 of 11 before we found values on oxides' faces unsound, and stopped counting them). With the guest kept on the wire's face those were 9 of 13 and 9 of 11. Most of the measurements are loose, and a bare face can be far more reactive than a real one.", "with_the_guest_on_the_face_of_the_wire": {"form": "in place of Ir, 2.1 Å beneath the outermost plane of the face of Ir", "r²SCAN": {"site_without_the_guest": {"neighbours": "12 Ir at a mean 2.71 Å", "Voronoi_volume_A3": 14.0}, "guest_to_neighbours_A": {"Ir": [2.62, 2.62, 2.63, 2.69, 2.69, 2.69, 2.69, 2.69, 2.7, 2.76, 2.77, 2.77]}, "guest_Voronoi_volume_A3": 13.8, "largest_move_of_the_host_A": 0.03, "guest_Bader_charge_e": 1.43, "guest_Hirshfeld_moment_muB": 0.0, "change_in_work_function_eV": -0.04, "segregation_energy_eV": -0.32}, "PBEsol": {"guest_Hirshfeld_moment_muB": 0.0}, "RPBE": {"guest_Hirshfeld_moment_muB": 0.0}, "change_in_work_of_separation_eV_per_guest": {"r²SCAN": -0.18, "PBEsol": -0.12, "RPBE": -0.15}, "at_this_coverage": {"r²SCAN": {"J_m2": -0.03, "percent_of_the_clean_work": -1.3}}, "agreement": "The methods agree on the sign. In r²SCAN, PBEsol and RPBE it lowers the work of separation of the interface. They span 0.06 eV, or 33% of the largest."}, "with_the_guest_on_the_face_of_the_other_material": {"form": "added, 1.7 Å beyond the outermost plane of the face of TiN", "r²SCAN": {"guest_to_neighbours_A": {"N": [1.84]}, "largest_move_of_the_host_A": 0.14, "guest_Bader_charge_e": -0.09, "guest_Hirshfeld_moment_muB": 1.37, "change_in_work_function_eV": 0.02, "segregation_energy_eV": 6.34}, "PBEsol": {"guest_Hirshfeld_moment_muB": 0.6}, "RPBE": {"guest_Hirshfeld_moment_muB": 1.03}, "change_in_work_of_separation_eV_per_guest": {"r²SCAN": 6.48, "PBEsol": 6.66, "RPBE": 6.22}, "at_this_coverage": {"r²SCAN": {"J_m2": 1.01, "percent_of_the_clean_work": 47.1}}, "agreement": "The methods agree on the sign. In r²SCAN, PBEsol and RPBE it raises the work of this parting, which isn't the easiest. They span 0.44 eV, or 7% of the largest."}}, "structure": {"about": "The lowest form at the interface, relaxed in r²SCAN, in Å, from the guest outwards. The interface is normal to z.", "cell": [[-2.719, 9.418, 0.0], [-10.875, 0.0, 0.0], [0.257, 1.397, 22.301]], "atoms": "W 0.00 0.00 0.00; Ir 1.38 -0.79 2.09; Ir -1.33 -2.30 -0.04; Ir 2.69 0.05 -0.23; Ir 1.35 -2.33 -0.14; Ir -1.32 2.36 -0.03; Ir -2.70 0.02 -0.15; Ir 1.33 2.37 -0.16; Ir 0.04 1.56 2.28; Ir -0.01 -1.54 -2.32; Ir -1.44 -0.78 2.25; Ir -1.34 0.81 -2.32; Ir 1.32 0.81 -2.37; Ir 2.74 1.56 1.99; Ir -2.78 1.55 2.06; Ir -2.70 -1.54 -2.35; Ir 2.68 -1.54 -2.39; Ir -0.02 3.15 -2.37; Ir -0.05 -3.14 2.42; Ti 0.20 -0.85 4.43; Ir 4.05 -0.79 1.96; Ir 2.75 -3.13 2.01; Ir 0.02 -4.65 -0.03; Ir 1.41 3.95 2.01; Ir -4.15 -0.78 2.00; Ir -2.81 -3.15 2.02; Ir 4.06 -2.32 -0.24; N 0.53 1.31 4.47; Ir 0.00 4.69 -0.15; Ir -4.08 -2.34 -0.22; Ir 4.07 2.36 -0.23; Ir -1.34 -3.89 -2.31; Ir -4.07 2.38 -0.19; Ir 1.35 -3.91 -2.35; Ir -2.70 3.17 -2.32; Ir -4.06 0.81 -2.38; Ir -1.37 3.91 2.39; Ir 2.69 3.15 -2.40; Ir 4.06 0.80 -2.42; Ir -1.34 -0.76 -4.57; Ir 1.34 -0.76 -4.63; Ir -0.01 1.59 -4.64; N -1.89 -0.45 4.50; Ti -1.60 1.73 4.42; Ti 2.78 0.70 4.40; N 2.35 -1.34 4.65; N -0.16 -3.00 4.53; Ir -5.44 0.00 -0.24; Ir -2.73 -4.71 -0.20; Ir -2.70 1.60 -4.57; Ir 0.01 -3.13 -4.60; Ir 2.70 1.60 -4.63; Ti -2.34 -2.54 4.46; Ti 1.02 3.35 4.44; Ti 1.96 -3.42 4.43; Ir -5.43 1.58 1.98; Ti -4.06 0.14 4.41; Ir 4.09 3.93 1.98; Ir -4.14 3.91 2.02; N -1.18 3.86 4.52; Ir 4.04 -3.91 -2.39; Ir -4.07 -3.91 -2.41; Ir -2.69 -3.12 -4.55; Ir 5.43 -1.56 -2.41; Ir -4.06 -0.77 -4.57; Ir 4.05 -0.76 -4.60; Ir 2.70 -3.12 -4.63; Ir -1.35 3.94 -4.62; Ir 1.34 3.94 -4.63; N 3.06 3.01 4.71; N -3.69 2.21 4.72; Ti 4.46 -1.84 4.27; Ir 5.42 -3.12 1.97; N 0.20 -0.86 6.58; N 4.79 0.42 4.69; Ir -5.43 3.16 -2.39; Ti 0.56 1.27 6.59; N -4.37 -2.19 4.72; Ir -0.02 0.00 -6.91; Ti -1.91 -0.43 6.64; Ti -3.33 4.26 4.44; N -1.54 1.71 6.60; Ti 2.33 -1.30 6.61; N 2.68 0.84 6.58; Ir 5.44 -4.67 -0.23; Ir -4.06 3.95 -4.54; Ti -0.17 -2.99 6.61; Ir -2.71 0.03 -6.74; Ir -1.36 -2.32 -6.76; Ir 4.06 3.94 -4.59; Ir -5.44 1.59 -4.59; N 4.07 -3.87 4.71; Ir 1.34 -2.34 -6.84; Ir 2.72 0.05 -6.84; Ir 1.36 2.39 -6.87; Ir -1.39 2.36 -6.90; N -2.27 -2.57 6.63; N 0.95 3.41 6.58; Ti -5.75 2.68 4.29; N 1.94 -3.44 6.59; N -4.00 0.00 6.62; Ti -1.19 3.86 6.60; Ir 5.41 -3.13 -4.59; Ti 3.11 2.95 6.62; Ti -3.66 2.13 6.69; Ir -4.07 -2.35 -6.72; Ti 4.79 0.42 6.64; N 4.42 -1.73 6.69; Ir -4.06 2.38 -6.73; Ti -4.38 -2.10 6.65; Ir 4.08 -2.31 -6.81; Ir -0.02 -4.70 -6.81; Ir 4.06 2.37 -6.81; N -3.26 4.30 6.67; N -5.38 4.71 4.75; Ti 6.15 -4.28 4.25; Ir -2.71 -4.70 -6.71; Ir -5.44 0.01 -6.76; Ti 4.07 -3.90 6.62; Ir 2.73 -4.69 -6.85; Ti 0.22 -0.82 8.71; N 0.56 1.28 8.72; N -1.88 -0.42 8.77; Ti -1.52 1.70 8.73; N 3.42 5.12 6.74; Ti 2.68 0.79 8.73; N 2.31 -1.30 8.78; Ir 1.41 0.83 -9.03; N -5.74 2.56 6.74; N -0.15 -2.98 8.76; Ti 0.94 3.38 8.69; Ir 0.03 -1.56 -9.24; Ti -2.24 -2.53 8.76; Ir -1.34 0.80 -9.28; Ir -2.72 -1.54 -8.91; Ir 2.77 -1.53 -9.01; Ti 1.93 -3.38 8.73; Ir 0.01 3.20 -9.03; N -1.17 3.84 8.73; Ti -4.01 0.00 8.77; N 3.05 2.99 8.79; Ir -4.07 0.81 -8.88; Ti -5.36 4.75 6.69; N -3.64 2.16 8.85; Ir -1.38 -3.89 -8.97; Ir 5.41 -4.68 -6.84; Ir 1.36 -3.88 -9.02; Ti 4.40 -1.74 8.81; N 4.77 0.40 8.82; N -4.38 -2.15 8.83; Ir -2.76 3.17 -9.25; Ir 4.15 0.82 -9.26; Ir 2.73 3.20 -9.31; Ti -3.26 4.26 8.83; N 4.05 -3.86 8.78; Ir -4.04 -3.89 -8.91; Ir 5.48 -1.54 -8.96; Ti 3.43 5.14 8.84; Ir 4.09 -3.84 -9.26; Ir -5.42 3.17 -8.87; N 0.23 -0.81 10.85; Ti -5.73 2.57 8.90; N 2.63 0.85 10.66; Ti 0.59 1.35 10.92; N -1.50 1.74 10.87; Ti -1.81 -0.53 10.96; N 0.93 3.41 10.62; N -2.25 -2.55 10.76; Ti 2.28 -1.28 10.99; N -5.35 4.69 8.87; N 1.96 -3.44 10.67; Ti -0.05 -3.00 10.99; N -3.98 -0.01 10.76; Ti -1.08 3.90 10.92; Ti 2.95 2.91 10.92; Ti -3.53 1.97 10.96; N 4.39 -1.80 10.90; Ti 4.66 0.42 11.00; Ti -4.41 -1.99 10.99; N -3.19 4.36 10.94; Ti 4.00 -3.95 10.92; N 3.39 5.06 10.92; N -5.81 2.47 10.96; Ti -5.39 4.91 10.99"}, "run_times": ["relaxations with the learned potential PET-MAD, which propose the guest's sites, 3 runs (108 to 184 atoms): 163 to 415 s each on 16 vCPUs (AMD EPYC, Intel Xeon).", "r²SCAN relaxation, 4 runs (108 to 109 atoms): 135 to 548 s each on 8 vCPUs (AMD EPYC).", "r²SCAN single point, with a search for lower electronic states, in the DFT code, 4 runs (108 to 184 atoms): 302 to 2,293 s each on 16 vCPUs (AMD EPYC, Intel Xeon 6975P-C).", "r²SCAN single point, with a search for lower electronic states, in the DFT code, 9 runs (108 to 185 atoms): 51 to 148 s each on one H100.", "PBEsol stresses of the perfect crystal, for its lattice, in the DFT code (1 atoms): 5 s on 16 vCPUs (AMD EPYC).", "PBEsol single point, with a search for lower electronic states, in the DFT code (108 atoms): 134 s on 16 vCPUs (Intel Xeon).", "PBEsol single point, with a search for lower electronic states, in the DFT code, 3 runs (108 to 184 atoms): 21 to 39 s each on one H200.", "RPBE stresses of the perfect crystal, for its lattice, in the DFT code (1 atoms): 5 s on 16 vCPUs (AMD EPYC).", "RPBE single point, with a search for lower electronic states, in the DFT code (108 atoms): 194 s on 16 vCPUs (AMD EPYC).", "RPBE single point, with a search for lower electronic states, in the DFT code, 3 runs (108 to 184 atoms): 22 to 41 s each on one H200.", "r²SCAN relaxation, 2 runs (184 atoms): 15 to 22 s each on one H200.", "r²SCAN relaxation, 8 runs (184 atoms): 300 to 707 s each on 16 vCPUs (AMD EPYC, AMD EPYC 9755).", "r²SCAN relaxation, 5 runs (184 to 185 atoms): 18 to 99 s each on one H100.", "r²SCAN single point, with a search for lower electronic states, in the DFT code, 2 runs (184 atoms): 60 to 91 s each on one H200.", "PBEsol single point, with a search for lower electronic states, in the DFT code, 3 runs (184 to 185 atoms): 32 to 46 s each on one H100.", "RPBE single point, with a search for lower electronic states, in the DFT code, 3 runs (184 to 185 atoms): 31 to 54 s each on one H100."]}